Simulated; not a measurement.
{"material": "amorphous Al₀.₉Si₀.₁O₀.₉₄N₀.₄ on GaN", "family": "amorphous insulators on GaN and silicon carbide", "design": {"channel": "GaN", "host": "Al", "guest": "Si", "share": 0.1, "nitrogen": 0.3}, "what": "one cell of amorphous Al₀.₉Si₀.₁O₀.₉₄N₀.₄", "formula": "Al50N22O52Si5", "method": "Quenched from the melt with the learned potential PET-MAD, which also gave the vibrations, and relaxed with its cell in r²SCAN (our DFT code). The gap with vibrations is from one snapshot, so its difference from the gap at rest is noisy. A gap is at Γ. It passes over one filled level for every 20 anions, and up to as many empty ones that are spread over fewer than ten atoms. Our DFT code is version 0.2.0, and VASP is version 6.6.1, in our patched build r10. PET-MAD gives forces in two ways, as the gradient of its energy and by a quicker direct prediction, which needn't agree with it. This cell was quenched with the gradient, and the glasses in the method's own check against measurements with the direct forces. The optical permittivity is from r²SCAN in VASP.", "check_against_measurements": {"summary": "Barriers for holes were compared with 18 photoemission values from three groups, mostly of simple oxides on GaN. A change of insulator within one group's values was 0.63 eV off, against 1.03 eV for predicting no change, but among the metal oxides alone it was hardly better than predicting no change. Barriers for electrons failed the same check (1.6 eV off, no better than no change), and oxynitrides, the interface's own dipole and the other properties are unchecked.", "properties": {"barrier for holes": {"bar": "missed, with an error in a change of 0.63 eV, where 0.5 was allowed and predicting no change gives 1.03", "least_change_taken_as_resolved": "0.65 eV"}}, "failed": {"barrier for electrons": "an error in a change of 1.63 eV, against a bar of 0.50 and 1.60 for predicting no change"}}, "known_limit": "Against 12 measured cases on GaN and SiC, ten of this method's conduction edges were within about 0.8 eV, as often high as low. MgO's was about 3 eV too low, and that of an oxide of Al and Ti 1.5 eV too high. So a change in the barrier for electrons between insulators was no better than predicting none.", "caveats": ["By our own rule, a cell is partly crystallised if its cations' strongest Bragg peak is over half a perfect crystal's. Glassy ones have 0.15 to 0.4 of it, and some lie between.", "The hybrid's gaps of these glasses can miss those of real films by about 2 eV either way. Silica's is 9.9 eV against a measured 8.9 (Afanas'ev and Stesmans, 2000), and MgO's barriers on GaN are 2.3 eV for holes and 0.1 for electrons, against a measured 1.2 and 2.8 (Supardan and colleagues, 2019)."], "quench_ps": 13.8, "partly_crystallised": false, "density_g_cm3": 3.048, "optical_permittivity_zz": 3.192, "gap_ev": {"r2scan": 3.677, "hse06": 4.609, "dielectric_dependent_pbe0": 5.929, "dielectric_dependent_pbe0_with_vibrations": 5.651}, "cations": {"Al": {"anions_around": 4.34, "median_bond_angstrom": 1.837}, "Si": {"anions_around": 4.0, "median_bond_angstrom": 1.693}}, "largest_force_left_ev_angstrom": 0.024, "structure_from_learned_potential": {"lattice_angstrom": [[11.299, 0.0, 0.0], [0.0, 11.299, 0.0], [0.0, 0.0, 11.299]], "sites_fractional": [["O", 0.7527, 0.487, 0.2399], ["O", 0.4527, 0.8552, 0.6038], ["N", 0.1183, 0.8011, 0.2613], ["Al", 0.0888, 0.6542, 0.1827], ["N", 0.816, 0.9107, 0.1674], ["Al", 0.6034, 0.308, 0.5458], ["N", 0.5863, 0.1721, 0.641], ["N", 0.5667, 0.2252, 0.4049], ["Al", 0.2797, 0.1033, 0.0761], ["O", 0.2978, 0.476, 0.6868], ["O", 0.3148, 0.639, 0.9573], ["N", 0.1721, 0.5424, 0.2684], ["O", 0.0408, 0.2473, 0.2562], ["N", 0.41, 0.1882, 0.0578], ["Al", 0.6951, 0.0995, 0.7408], ["O", 0.5666, 0.954, 0.0172], ["O", 0.4288, 0.6273, 0.1992], ["Al", 0.942, 0.526, 0.02], ["O", 0.7952, 0.5933, 0.037], ["Si", 0.7889, 0.6116, 0.1871], ["Al", 0.5916, 0.394, 0.9829], ["Al", 0.7873, 0.8392, 0.8115], ["O", 0.9546, 0.4025, 0.116], ["Al", 0.4331, 0.6844, 0.5178], ["Al", 0.4213, 0.7826, 0.2352], ["Al", 0.6584, 0.9493, 0.1502], ["Al", 0.6816, 0.1805, 0.2982], ["Si", 0.3934, 0.435, 0.5847], ["Al", 0.0361, 0.35, 0.5635], ["O", 0.5563, 0.8696, 0.2467], ["N", 0.192, 0.9125, 0.4754], ["Al", 0.5591, 0.0825, 0.5046], ["Al", 0.1893, 0.5918, 0.6256], ["Al", 0.887, 0.7679, 0.5699], ["O", 0.6977, 0.4484, 0.5477], ["Al", 0.7859, 0.9751, 0.4743], ["O", 0.3207, 0.2156, 0.7697], ["Al", 0.8797, 0.7992, 0.2689], ["Al", 0.4554, 0.2999, 0.1722], ["Al", 0.0445, 0.7471, 0.8033], ["O", 0.355, 0.3085, 0.5374], ["N", 0.7249, 0.5056, 0.7835], ["O", 0.8937, 0.617, 0.5974], ["Al", 0.4285, 0.5747, 0.0473], ["N", 0.9309, 0.6505, 0.2122], ["Al", 0.3206, 0.5151, 0.2353], ["Al", 0.8938, 0.9896, 0.058], ["N", 0.0996, 0.5985, 0.7644], ["Al", 0.1193, 0.061, 0.4581], ["Al", 0.7587, 0.2386, 0.0888], ["Al", 0.3464, 0.8326, 0.7191], ["O", 0.6532, 0.947, 0.7785], ["O", 0.0132, 0.8175, 0.6613], ["N", 0.1519, 0.8235, 0.8914], ["Si", 0.1302, 0.9651, 0.9368], ["Al", 0.0867, 0.5346, 0.4032], ["Al", 0.5478, 0.1126, 0.0164], ["O", 0.76, 0.7999, 0.6573], ["Al", 0.9262, 0.1162, 0.8786], ["Al", 0.3322, 0.3273, 0.9866], ["N", 0.9029, 0.1604, 0.0381], ["O", 0.8143, 0.2668, 0.2506], ["O", 0.7173, 0.7158, 0.251], ["O", 0.9175, 0.4115, 0.6561], ["O", 0.2212, 0.4057, 0.9005], ["Al", 0.6516, 0.8103, 0.3626], ["N", 0.0835, 0.0827, 0.8591], ["O", 0.1817, 0.2381, 0.0824], ["O", 0.5861, 0.1536, 0.8681], ["Si", 0.6235, 0.5145, 0.6715], ["Al", 0.0216, 0.2586, 0.098], ["Al", 0.2353, 0.3501, 0.7549], ["Si", 0.1929, 0.7826, 0.3927], ["O", 0.1184, 0.2788, 0.6853], ["N", 0.6304, 0.94, 0.4772], ["O", 0.5806, 0.7173, 0.4623], ["O", 0.8942, 0.7101, 0.8317], ["Al", 0.4893, 0.2453, 0.7693], ["O", 0.1313, 0.6755, 0.4755], ["O", 0.0211, 0.0371, 0.3352], ["Al", 0.8851, 0.4121, 0.2642], ["O", 0.5576, 0.643, 0.6586], ["Al", 0.3015, 0.8072, 0.9686], ["O", 0.4059, 0.0614, 0.4684], ["O", 0.3446, 0.2793, 0.2838], ["Al", 0.6987, 0.6099, 0.9108], ["O", 0.3972, 0.5351, 0.4828], ["O", 0.2066, 0.1805, 0.4164], ["O", 0.053, 0.9625, 0.0701], ["Al", 0.9311, 0.5554, 0.7471], ["N", 0.3741, 0.4311, 0.106], ["Al", 0.1954, 0.2144, 0.2621], ["O", 0.1385, 0.4662, 0.5353], ["N", 0.8409, 0.1999, 0.7684], ["Al", 0.1069, 0.9559, 0.2222], ["N", 0.8483, 0.8318, 0.426], ["O", 0.6719, 0.7613, 0.8953], ["Al", 0.1763, 0.1228, 0.7291], ["O", 0.226, 0.06, 0.2156], ["O", 0.3018, 0.7055, 0.6369], ["N", 0.6547, 0.1167, 0.147], ["O", 0.953, 0.2264, 0.4967], ["O", 0.4676, 0.3514, 0.8939], ["N", 0.0685, 0.0656, 0.612], ["O", 0.7923, 0.0956, 0.3758], ["O", 0.2543, 0.9588, 0.7054], ["O", 0.6004, 0.3347, 0.128], ["Al", 0.9275, 0.1718, 0.3437], ["Al", 0.8187, 0.3612, 0.8204], ["O", 0.3458, 0.8253, 0.1119], ["Al", 0.6141, 0.8134, 0.5921], ["Al", 0.3588, 0.9156, 0.4812], ["O", 0.4189, 0.8311, 0.8562], ["Al", 0.5654, 0.8755, 0.8864], ["O", 0.8641, 0.9602, 0.8991], ["N", 0.5198, 0.401, 0.6599], ["N", 0.3514, 0.777, 0.3876], ["Al", 0.183, 0.5625, 0.9069], ["O", 0.9326, 0.4587, 0.8796], ["O", 0.5692, 0.5523, 0.9834], ["Al", 0.3686, 0.209, 0.4244], ["N", 0.9468, 0.4492, 0.4078], ["Al", 0.124, 0.9177, 0.6252], ["Al", 0.9239, 0.14, 0.6303], ["O", 0.8103, 0.0367, 0.6155], ["O", 0.268, 0.9906, 0.9755], ["Al", 0.8492, 0.4852, 0.5284], ["O", 0.0827, 0.5986, 0.0262], ["O", 0.7362, 0.3341, 0.9585]]}, "structure_after_r2scan": {"lattice_angstrom": [[11.144, 0.092, -0.066], [0.092, 11.496, -0.195], [-0.066, -0.195, 11.185]], "sites_fractional": [["O", 0.7537, 0.4879, 0.2375], ["O", 0.4487, 0.8591, 0.6082], ["N", 0.1022, 0.8055, 0.2625], ["Al", 0.0887, 0.6531, 0.1835], ["N", 0.8203, 0.9024, 0.1644], ["Al", 0.6036, 0.3043, 0.5456], ["N", 0.5868, 0.1733, 0.6399], ["N", 0.563, 0.2212, 0.4029], ["Al", 0.2812, 0.1069, 0.0726], ["O", 0.3017, 0.4779, 0.6887], ["O", 0.3132, 0.6353, 0.9604], ["N", 0.1771, 0.5509, 0.2714], ["O", 0.0377, 0.2465, 0.2563], ["N", 0.4121, 0.1895, 0.0538], ["Al", 0.6944, 0.096, 0.7376], ["O", 0.5674, 0.9509, 0.0123], ["O", 0.432, 0.6311, 0.2008], ["Al", 0.9416, 0.5218, 0.0241], ["O", 0.7962, 0.5943, 0.0383], ["Si", 0.7863, 0.6133, 0.1922], ["Al", 0.5937, 0.3954, 0.9898], ["Al", 0.7937, 0.8309, 0.813], ["O", 0.9545, 0.3994, 0.1163], ["Al", 0.4455, 0.6819, 0.5306], ["Al", 0.4212, 0.7845, 0.2378], ["Al", 0.659, 0.9439, 0.1506], ["Al", 0.6814, 0.1755, 0.2978], ["Si", 0.3964, 0.4369, 0.5829], ["Al", 0.0376, 0.3545, 0.5559], ["O", 0.5551, 0.8731, 0.2486], ["N", 0.1887, 0.9134, 0.4759], ["Al", 0.557, 0.0851, 0.5012], ["Al", 0.193, 0.5917, 0.6282], ["Al", 0.888, 0.7653, 0.5659], ["O", 0.6961, 0.4439, 0.5447], ["Al", 0.7899, 0.9771, 0.4718], ["O", 0.3226, 0.2158, 0.7687], ["Al", 0.9075, 0.8057, 0.2691], ["Al", 0.4564, 0.297, 0.1757], ["Al", 0.0476, 0.7453, 0.7999], ["O", 0.3525, 0.3132, 0.5339], ["N", 0.7282, 0.5072, 0.7836], ["O", 0.8902, 0.6176, 0.5967], ["Al", 0.4276, 0.5719, 0.051], ["N", 0.9303, 0.6486, 0.2197], ["Al", 0.3292, 0.5221, 0.2459], ["Al", 0.8906, 0.9895, 0.0577], ["N", 0.1, 0.5964, 0.7651], ["Al", 0.1198, 0.0617, 0.4578], ["Al", 0.7534, 0.2381, 0.0893], ["Al", 0.3394, 0.8344, 0.7212], ["O", 0.6303, 0.9415, 0.7576], ["O", 0.014, 0.8186, 0.6615], ["N", 0.1549, 0.8251, 0.8873], ["Si", 0.1341, 0.9667, 0.9324], ["Al", 0.0849, 0.5391, 0.4023], ["Al", 0.5495, 0.1072, 0.0139], ["O", 0.7647, 0.8058, 0.657], ["Al", 0.9234, 0.1158, 0.878], ["Al", 0.3362, 0.3276, 0.9863], ["N", 0.8989, 0.1572, 0.0398], ["O", 0.8104, 0.2658, 0.2546], ["O", 0.6979, 0.7086, 0.2476], ["O", 0.9188, 0.4148, 0.6531], ["O", 0.2244, 0.4052, 0.8997], ["Al", 0.6571, 0.8085, 0.3657], ["N", 0.0832, 0.0832, 0.8592], ["O", 0.1798, 0.2363, 0.083], ["O", 0.5917, 0.1475, 0.8677], ["Si", 0.6221, 0.5092, 0.6722], ["Al", 0.0194, 0.2562, 0.097], ["Al", 0.2397, 0.3511, 0.7494], ["Si", 0.1886, 0.7825, 0.3933], ["O", 0.1202, 0.282, 0.679], ["N", 0.6319, 0.9476, 0.4752], ["O", 0.5884, 0.7303, 0.4776], ["O", 0.8979, 0.7092, 0.8331], ["Al", 0.4926, 0.2426, 0.7696], ["O", 0.123, 0.6814, 0.475], ["O", 0.0235, 0.0389, 0.3298], ["Al", 0.883, 0.4078, 0.2644], ["O", 0.5453, 0.6282, 0.6605], ["Al", 0.3007, 0.8004, 0.9705], ["O", 0.402, 0.0602, 0.4689], ["O", 0.3432, 0.2726, 0.2832], ["Al", 0.6961, 0.6109, 0.9131], ["O", 0.402, 0.5346, 0.4803], ["O", 0.2038, 0.18, 0.4175], ["O", 0.0539, 0.9631, 0.0647], ["Al", 0.9294, 0.5543, 0.7483], ["N", 0.3794, 0.4309, 0.113], ["Al", 0.1936, 0.2123, 0.2624], ["O", 0.1411, 0.4711, 0.5331], ["N", 0.8412, 0.2042, 0.7693], ["Al", 0.1131, 0.9569, 0.2163], ["N", 0.8482, 0.8316, 0.423], ["O", 0.6722, 0.7609, 0.89], ["Al", 0.1757, 0.1257, 0.7293], ["O", 0.2292, 0.061, 0.2119], ["O", 0.3018, 0.7055, 0.6378], ["N", 0.6577, 0.1104, 0.1452], ["O", 0.9496, 0.2295, 0.4956], ["O", 0.4727, 0.3487, 0.8956], ["N", 0.0655, 0.0692, 0.6109], ["O", 0.7947, 0.0936, 0.374], ["O", 0.2515, 0.9629, 0.708], ["O", 0.6041, 0.3273, 0.1302], ["Al", 0.927, 0.1721, 0.3423], ["Al", 0.8201, 0.3628, 0.8224], ["O", 0.3335, 0.8246, 0.1187], ["Al", 0.6164, 0.8476, 0.6016], ["Al", 0.3582, 0.9148, 0.4827], ["O", 0.4155, 0.8226, 0.8579], ["Al", 0.5617, 0.8721, 0.8787], ["O", 0.8547, 0.9624, 0.8943], ["N", 0.5216, 0.3961, 0.6614], ["N", 0.3489, 0.7758, 0.3883], ["Al", 0.1815, 0.5583, 0.9078], ["O", 0.9368, 0.4581, 0.8796], ["O", 0.5694, 0.5507, 0.9858], ["Al", 0.3669, 0.2069, 0.4245], ["N", 0.9501, 0.4461, 0.4083], ["Al", 0.1186, 0.9226, 0.626], ["Al", 0.9221, 0.148, 0.6291], ["O", 0.8113, 0.0406, 0.6165], ["O", 0.2728, 0.9912, 0.9734], ["Al", 0.8474, 0.4859, 0.5269], ["O", 0.0811, 0.596, 0.0283], ["O", 0.7391, 0.3373, 0.9607]]}, "run_times": ["r²SCAN and HSE06 on the channel's crystal in our DFT code (4 atoms): 11 s on 16 vCPUs (Intel Xeon).", "melt and quench of the insulator on the channel with PET-MAD, 10 runs (312 atoms): 1,296 to 5,108 s each on 16 vCPUs (AMD EPYC, Intel Xeon).", "r²SCAN relaxation of the stack in our DFT code, 10 runs (402 atoms): 342 to 895 s each on 16 vCPUs (AMD EPYC, Intel Xeon).", "melt, quench and vibrations of the glass with PET-MAD, on its energy's gradient, 6 runs (129 atoms): 3,103 to 5,280 s each on 4 vCPUs (AMD EPYC, Intel Xeon).", "r²SCAN relaxation of the glass in our DFT code, 6 runs (129 atoms): 105 to 243 s each on 16 vCPUs (AMD EPYC).", "levels of the glass in our DFT code, once with HSE06 and twice with dielectric-dependent PBE0, 6 runs (129 atoms): 120 to 178 s each on 16 vCPUs (AMD EPYC)."]}